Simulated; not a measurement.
{"formula": "Y4SnTe3", "space_group": "Cmmm", "property": "optical response and colour of a metal", "method": {"name": "r²SCAN+rVV10", "program": "dft", "known_error": "In our tests on 21 metals, its reflectance near 633 nm missed the measured one by 4 percentage points in the median, but by 19 to 28 in copper, TiN and AuAl₂, and in an earlier test by 38 in VN."}, "notes": ["The spectrum is that of independent particles, without local fields or spin–orbit coupling. The free electrons' damping isn't calculated, but taken as 0.1 eV. The transitions between bands are smeared by 0.1 eV, and their lifetimes, which would smooth peaks and dips, are left out.", "A reflectance is a flat surface's at normal incidence, and the colour is that of its mirror reflection in daylight. They and ε are means over polarisations. The film is free-standing and has that mean ε, and the sunlight is AM1.5G. The sphere is far smaller than the wavelength, and a value for a range is a mean over photon energy.", "The lowest plasmon is taken as the first energy at which ε₁ rises through zero with an ε₂ under 2, or under 5 if that zero is sharp. The strongest peak of energy loss can lie far higher. Over 8 eV ε₁ often grazes zero, so the plasmon can be many eV wide, and another zero could have counted. Its energy hasn't been tested against measurement."], "values": {"unscreened_plasma_energy_of_free_electrons_eV": 4.18, "least_unscreened_plasma_energy_over_polarisations_eV": 4.08, "polarisation_of_plasmon_and_onset": "none, as they are those of the mean ε", "lowest_plasmon_eV": 15.57, "interband_onset_eV": null, "reflectance_percent": {"450 nm": 30, "550 nm": 34, "633 nm": 32, "650 nm": 32}, "permittivity_at_633_nm": {"ε1": 5.5, "ε2": 8.2}, "interband_ε2": {"0.5 eV": 6.2, "0.75 eV": 4.8, "1 eV": 3.1, "1.25 eV": 4.1, "1.5 eV": 5.1, "2 eV": 8.2, "3 eV": 6.2, "5 eV": 8.6}, "colour_CIELAB": {"L*": 64, "a*": -2, "b*": 4, "C*": 4}, "sunlight_absorbed_by_an_opaque_piece_percent": 59, "daylight_through_a_10_nm_film_percent": 46, "width_of_hyperbolic_range_eV": 0.0, "absorption_of_a_small_sphere_in_water_um2_per_um3": {"400 to 700 nm": 17, "700 to 1350 nm": 15}, "mean_interband_ε2_from_800_to_2500_nm": 4.3}, "structure": {"cell": {"a": 8.735, "b": 12.336, "c": 4.359}, "sites": [["Y", "4g", 0.2615, 0, 0], ["Y", "4j", 0, 0.2568, 0.5], ["Sn", "2c", 0.5, 0, 0.5], ["Te", "2d", 0, 0, 0.5], ["Te", "4e", 0.25, 0.25, 0]], "relaxed_in": "r²SCAN+rVV10", "starting_structure": "a calculated one from the Alexandria database"}, "ground_state": {"method": "r²SCAN+rVV10", "program": "dft", "energy_above_hull_meV_per_atom": 4, "magnetic_order": "none"}, "notes_on_the_results": {"notes": ["The free electrons' plasma energy is 4.18 eV (4.1 along a, 4.2 along b and 4.2 along c). The mean ε₁ first rises through zero at 1.27 eV, but with an ε₂ of 5.1 that is too damped to count as a plasmon. The lowest zero that is sharp, or has little loss, is the plasmon at 15.57 eV.", "Up to 8 eV, the mean ε₂ of the transitions between bands has local peaks of 8.6 at 2.2 eV and 9.3 at 4.6 eV. It is already over 1 at 0.3 eV, the lowest energy that is looked at, so no onset is given. A clear window, in which it stays under 1 just above the plasmon, is looked for only where the plasmon lies under 5 eV.", "At 633 nm, depending on the polarisation, it reflects 33% along a, 34% along b and 31% along c, a contrast of 4 points by the unrounded values.", "Between 0.5 and 5 eV, a small sphere of it in water absorbs with its most prominent peak at 1.15 eV, where its cross-section for each volume is 25 μm² per μm³ and ε is −4.6 + 4.1i for the polarisation that absorbs most. By 5 eV that cross-section has risen further, to 44. The sphere's plasmon needs ε₁ near −3.5 and a small ε₂.", "From 5.79 eV to 6.05 eV, ε₁ is negative for one polarisation and positive for another, and that is the widest of several such stretches. But to count as hyperbolic it has to be larger in size than ε₂ in both, and no such range is 0.05 eV wide. Within that stretch it comes nearest at 5.87 eV, where ε is −0.10 + 8.1i along a, 0.31 + 7.8i along b and −0.31 + 8.0i along c."]}, "run_times": {"this_property": ["r²SCAN+rVV10 single point with independent-particle optics (8 atoms, 250 k-points, 138 bands, k·p interpolation between the k-points): 2.1 min on 4 vCPUs (AMD EPYC)."]}}